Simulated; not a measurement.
{"formula": "La2AgGa7", "space_group": "P-4m2", "property": "optical response and colour of a metal", "method": {"name": "r²SCAN", "program": "dft", "known_error": "In our tests on 21 metals, its reflectance near 633 nm missed the measured one by 4 percentage points in the median, but by 19 to 28 in copper, TiN and AuAl₂, and in an earlier test by 38 in VN."}, "notes": ["The spectrum is that of independent particles, without local fields or spin–orbit coupling. The free electrons' damping isn't calculated, but taken as 0.1 eV. The transitions between bands are smeared by 0.1 eV, and their lifetimes, which would smooth peaks and dips, are left out.", "A reflectance is a flat surface's at normal incidence, and the colour is that of its mirror reflection in daylight. They and ε are means over polarisations. The film is free-standing and has that mean ε, and the sunlight is AM1.5G. The sphere is far smaller than the wavelength, and a value for a range is a mean over photon energy.", "r²SCAN misplaces the f levels of La, so the transitions from or to them are unreliable.", "The lowest plasmon is taken as the first energy at which ε₁ rises through zero with an ε₂ under 2, or under 5 if that zero is sharp. The strongest peak of energy loss can lie far higher. Over 8 eV ε₁ often grazes zero, so the plasmon can be many eV wide, and another zero could have counted. Its energy hasn't been tested against measurement."], "caution": "The crystal's structure or ground state is in some doubt; see the notes after the results.", "values": {"unscreened_plasma_energy_of_free_electrons_eV": 2.79, "least_unscreened_plasma_energy_over_polarisations_eV": 1.61, "polarisation_of_plasmon_and_onset": "across c", "lowest_plasmon_eV": 13.32, "interband_onset_eV": null, "reflectance_percent": {"450 nm": 61, "550 nm": 61, "633 nm": 61, "650 nm": 61}, "permittivity_at_633_nm": {"ε1": -2.1, "ε2": 29}, "interband_ε2": {"0.5 eV": 89, "0.75 eV": 63, "1 eV": 47, "1.25 eV": 42, "1.5 eV": 34, "2 eV": 29, "3 eV": 17, "5 eV": 7.1}, "plasmonic_quality_−ε1/ε2_at_633_nm": 0.07, "colour_CIELAB": {"L*": 82, "a*": 0, "b*": 0, "C*": 0}, "sunlight_absorbed_by_an_opaque_piece_percent": 36, "daylight_through_a_10_nm_film_percent": 16, "width_of_hyperbolic_range_eV": 0.0, "absorption_of_a_small_sphere_in_water_um2_per_um3": {"400 to 700 nm": 12, "700 to 1350 nm": 3.9}, "mean_interband_ε2_from_800_to_2500_nm": 52}, "structure": {"cell": {"a": 4.398, "c": 10.546}, "sites": [["La", "2g", 0, 0.5, 0.2506], ["Ag", "1a", 0, 0, 0], ["Ga", "1b", 0.5, 0.5, 0], ["Ga", "1c", 0.5, 0.5, 0.5], ["Ga", "1d", 0, 0, 0.5], ["Ga", "2g", 0, 0.5, 0.6319], ["Ga", "2g", 0, 0.5, 0.8663]], "relaxed_in": "r²SCAN", "starting_structure": "a calculated one from the Open Quantum Materials Database"}, "ground_state": {"method": "r²SCAN", "program": "dft", "energy_above_hull_meV_per_atom": 0, "magnetic_order": "none"}, "notes_on_the_results": {"notes": ["The free electrons' plasma energy is 2.79 eV (3.2 across c and 1.6 along c). The plasmon is given for light polarised across c, where the crystal conducts best. With the transitions between bands, the lowest plasmon lies at 13.32 eV, where that polarisation's ε₁ rises through zero and ε₂, with the free electrons' part, is 0.29.", "For light polarised across c, the ε₂ of the transitions between bands is already over 1 at 0.3 eV, the lowest energy that is looked at, so no onset is given. A clear window, in which it stays under 1 just above the plasmon, is looked for only where the plasmon lies under 5 eV.", "The absorption of a small sphere of it in water has no strong, clear peak between 0.5 and 5 eV, but rises to 72 μm² per μm³ by 5 eV. The sphere's plasmon needs ε₁ near −3.5 and a small ε₂.", "From 0.3 eV, the lowest energy that is looked at, to 1.23 eV, ε₁ is negative for one polarisation and positive for another. But to count as hyperbolic it has to be larger in size than ε₂ in both, and no such range is 0.05 eV wide. Within that stretch it comes nearest at 0.44 eV, where ε is −63 + 120i across c and 75 + 81i along c.", "The remaining notes are on the crystal's structure and ground state.", "Learned potentials relaxed some other structures of this formula and put them higher, and DFT didn't calculate them, so one may still be lower."]}, "run_times": {"this_property": ["r²SCAN single point with independent-particle optics (10 atoms, 294 k-points, 147-point k-mesh for the optics, 150 bands, k·p interpolation between the k-points): 2.6 min on 4 vCPUs (AMD EPYC)."]}}